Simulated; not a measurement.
{"material": "amorphous SiO₂/largely crystalline HfO₂ with an oxide layer of 75% Sn and 25% Li", "family": "dipole layers between amorphous silica and largely crystalline hafnia", "design": {"dopant": "Sn", "codopant": "Li", "share": 25}, "added_cations_1e14_per_cm2": {"Li": 1.81, "Sn": 5.44}, "method": "Learned potentials made this structure. NEP89 quenched the two films, and PET-MAD relaxed them, and then, with every mass set to 25 u, melted the middle of the stack at 5000 K, held it at 3200 K for 4.5 ps, cooled it to 1400 K in 9 ps and then to 100 K, and relaxed it. r²SCAN at 500 eV (PAW, Γ point, dipole correction) then relaxed it for up to 12 steps, towards 0.12 eV/Å. Atoms tagged 0 stayed where the potentials put them, and those tagged 2 moved as one body. The undoped stacks' and crystalline oxides' values were calculated beforehand in the DFT code, with the same PAW files. A threshold shift is the vacuum step of a blank, which is the same stack with a layer of HfO₂, less this stack's.", "check_against_measurements": "This method missed its check: for six elements, differences between mean shifts were 0.32 V off, where 0.25 was allowed and predicting no change gives 0.44. That supports a large change's direction, and not its size. The other quantities are unchecked. No measured shift was compared for Li. No measured shift was compared for Sn.", "limits": "There is no silicon channel, gate metal or fixed charge, and the layer was put at the interface by hand. The potentials have no explicit long-range electrostatics. PET-MAD's energies favour large dipoles more than r²SCAN's do, so it probably exaggerates differences between layers. The slab's free faces can set its gap. The melt's height is fixed by an assumed volume for each oxide, which the added thickness mostly repeats.", "note": "This is one small glass. Its step scatters from glass to glass by 0.6 to 1.2 V, depending on the layer, so only the mean of many is a prediction. A state's shares are as the DFT code divides it among the atoms, and another division would give other shares.", "zero_of_the_shifts": "The blank only adds HfO₂ to HfO₂, which should shift nothing, yet its vacuum step lies 0.26 ± 0.05 V from that of the stack with no layer, for an unknown cause. So the zero of these shifts is unsure by about that much, and those from the blank were mostly more negative than the measured ones.", "threshold_shift_of_all_cells_V": {"mean": -0.307, "standard_error": 0.076, "cells": 122, "mean_from_the_stack_with_no_layer": -0.059}, "r2SCAN": {"vacuum_step_hafnia_less_silica_eV": -2.402, "slab_gap_eV": 3.267, "highest_filled_state_shares": {"O": 0.95, "Si": 0.01, "Hf": 0.01, "Sn": 0.03, "Li": 0.0}, "lowest_empty_state_shares": {"O": 0.52, "Si": 0.0, "Hf": 0.23, "Sn": 0.23, "Li": 0.01}, "threshold_shift_V": 0.794, "largest_force_left_eV_per_angstrom": 0.09, "dopants": {"Li": {"effective_coordination_number": 3.64, "oxygen_bond_angstrom": 2.004, "share_of_its_oxygens_on_Si": 0.38, "share_of_its_oxygens_on_Hf": 0.62}, "Sn": {"effective_coordination_number": 5.21, "oxygen_bond_angstrom": 2.031, "share_of_its_oxygens_on_Si": 0.29, "share_of_its_oxygens_on_Hf": 0.68}}, "Si_O_Si_bridges": 43, "oxygens_on_one_Si": 10, "O_O_bonds": 0}, "structure_from_the_learned_potentials": {"cell_angstrom": [10.5, 10.5, 29.0], "elements": "O O O Si O Si O Si O O O Si Si O Si O Si O O Si O O O Si Si O O O Si Si O Si O Si O Si O Si O Si O O Si O Si O O O O Si O O O O O O O O O O Si O Si O Si O O O O O Si O Hf Hf O Hf O O O O O O Hf O Hf Hf O Hf O Hf O O O O O Hf Hf Hf O O Hf O Hf O O O O Hf Hf O O O Hf O O O Hf O O Hf O O O Hf O O O O O O Hf O Hf O O O Hf O O Hf O O Hf O O Sn O O O Sn O O Sn O O Sn O Li O O O Sn Sn Li O", "tags": "111010011010001111101001000000111001010101100100101101010011110010001110222112122122121111221112111212121121212122121122212221212111212212121221111111111111111111111", "positions_angstrom": [[2.278, 6.0, 10.097], [3.254, 1.514, 11.887], [4.757, 0.306, 10.054], [3.048, 6.274, 8.649], [5.444, 5.7, 10.091], [3.704, 4.766, 6.183], [3.866, 1.414, 7.694], [3.571, 0.101, 11.151], [0.08, 9.271, 12.792], [5.513, 8.206, 5.569], [8.176, 6.999, 12.418], [8.765, 9.824, 6.501], [5.03, 0.634, 8.51], [2.208, 0.648, 5.745], [10.036, 9.009, 11.308], [3.894, 9.551, 12.308], [5.628, 7.098, 9.26], [8.479, 3.126, 12.411], [8.451, 1.65, 10.03], [8.962, 6.721, 6.692], [1.79, 6.558, 12.598], [8.94, 5.704, 7.972], [10.147, 10.12, 5.657], [1.061, 6.332, 11.161], [7.987, 1.631, 8.488], [7.657, 6.452, 5.722], [0.04, 3.918, 9.129], [5.44, 9.821, 7.619], [5.764, 9.775, 6.012], [8.961, 4.293, 8.769], [7.953, 3.154, 17.76], [7.239, 8.206, 11.783], [1.074, 1.562, 8.912], [3.611, 1.467, 6.093], [2.461, 5.691, 5.58], [2.885, 5.588, 13.294], [8.666, 0.412, 7.691], [9.116, 1.839, 11.449], [1.766, 6.825, 7.827], [1.13, 10.48, 9.235], [6.324, 6.992, 7.766], [8.034, 4.488, 10.047], [3.192, 3.103, 11.681], [6.371, 1.542, 8.561], [6.106, 6.777, 6.16], [8.117, 2.026, 14.89], [8.414, 3.063, 7.839], [5.112, 5.533, 5.757], [2.378, 10.08, 10.178], [1.471, 6.856, 6.218], [6.379, 7.995, 10.386], [10.369, 10.123, 10.17], [4.819, 0.511, 5.417], [10.461, 5.167, 11.49], [8.879, 8.308, 7.097], [4.675, 3.631, 11.356], [3.632, 4.993, 7.804], [3.628, 3.132, 5.771], [0.201, 7.637, 10.731], [0.151, 2.227, 11.28], [7.616, 1.984, 13.373], [6.326, 8.549, 13.096], [1.202, 9.896, 6.163], [1.726, 8.403, 5.684], [5.298, 5.094, 11.603], [1.096, 9.805, 7.768], [4.09, 7.516, 8.847], [7.354, 10.024, 5.685], [6.634, 5.015, 12.491], [2.29, 3.367, 10.37], [0.873, 2.804, 9.916], [10.402, 6.494, 5.951], [4.215, 9.37, 23.149], [9.472, 9.365, 23.161], [5.362, 0.617, 23.583], [3.12, 9.368, 19.463], [9.574, 4.294, 19.752], [0.436, 2.365, 21.765], [10.078, 8.93, 18.694], [5.687, 5.868, 21.764], [5.358, 4.119, 23.578], [9.371, 6.423, 17.95], [4.211, 5.866, 23.149], [8.218, 2.365, 21.578], [2.746, 7.303, 16.237], [1.553, 0.617, 22.047], [6.036, 2.085, 13.395], [2.819, 5.759, 19.122], [6.671, 5.856, 18.014], [5.982, 7.678, 17.286], [0.438, 9.366, 21.766], [8.213, 5.868, 21.578], [2.098, 7.579, 19.925], [1.854, 4.06, 19.904], [1.658, 6.176, 17.615], [1.548, 7.615, 22.043], [9.294, 6.95, 16.077], [2.882, 2.396, 19.346], [2.164, 9.217, 17.739], [2.922, 0.621, 23.522], [8.628, 3.606, 15.913], [0.115, 7.611, 23.576], [0.626, 0.065, 18.07], [5.357, 7.617, 23.58], [2.762, 8.876, 14.8], [4.193, 0.776, 19.513], [8.176, 0.617, 23.54], [5.773, 0.336, 18.359], [4.212, 2.366, 23.151], [5.466, 2.006, 17.384], [2.961, 5.863, 21.56], [7.21, 9.453, 17.829], [1.549, 4.115, 22.044], [2.967, 9.377, 21.561], [4.313, 5.968, 12.585], [5.693, 9.37, 21.77], [8.649, 2.629, 19.57], [0.458, 7.965, 15.569], [2.918, 4.118, 23.517], [9.47, 2.362, 23.161], [0.433, 5.864, 21.761], [4.864, 9.016, 18.521], [8.172, 7.617, 23.535], [6.803, 4.117, 22.06], [0.115, 4.114, 23.579], [4.824, 7.837, 15.653], [2.965, 2.364, 21.56], [6.914, 4.031, 19.893], [2.919, 7.619, 23.512], [5.173, 0.196, 15.371], [8.385, 9.472, 19.452], [8.841, 5.361, 15.02], [9.467, 5.863, 23.16], [7.047, 0.681, 19.877], [8.172, 4.116, 23.534], [8.222, 9.374, 21.579], [5.206, 2.218, 15.262], [0.119, 0.614, 23.581], [7.442, 7.642, 19.903], [6.807, 0.618, 22.064], [4.112, 6.678, 17.801], [5.692, 2.367, 21.771], [6.802, 7.618, 22.061], [2.853, 5.894, 14.873], [8.439, 0.832, 12.545], [8.208, 5.771, 19.44], [0.039, 3.296, 15.992], [1.573, 1.005, 14.034], [7.497, 7.642, 15.897], [5.954, 3.963, 17.91], [6.28, 3.914, 15.893], [0.273, 0.288, 16.145], [0.942, 9.675, 14.495], [2.622, 3.998, 12.931], [9.525, 0.893, 19.085], [4.676, 9.242, 14.107], [3.389, 2.784, 15.424], [6.918, 6.757, 14.072], [1.726, 0.486, 19.888], [4.12, 3.998, 18.773], [1.875, 1.834, 17.699], [1.542, 2.105, 15.655], [8.513, 5.148, 11.819], [0.513, 7.351, 18.562], [8.42, 9.15, 11.247]]}, "structure_after_r2SCAN": {"cell_angstrom": [10.5, 10.5, 29.0], "elements": "O O O Si O Si O Si O O O Si Si O Si O Si O O Si O O O Si Si O O O Si Si O Si O Si O Si O Si O Si O O Si O Si O O O O Si O O O O O O O O O O Si O Si O Si O O O O O Si O Hf Hf O Hf O O O O O O Hf O Hf Hf O Hf O Hf O O O O O Hf Hf Hf O O Hf O Hf O O O O Hf Hf O O O Hf O O O Hf O O Hf O O O Hf O O O O O O Hf O Hf O O O Hf O O Hf O O Hf O O Sn O O O Sn O O Sn O O Sn O Li O O O Sn Sn Li O", "tags": "111010011010001111101001000000111001010101100100101101010011110010001110222112122122121111221112111212121121212122121122212221212111212212121221111111111111111111111", "positions_angstrom": [[2.341, 5.891, 10.074], [3.333, 1.514, 11.764], [4.846, 0.267, 10.045], [3.048, 6.274, 8.649], [5.639, 5.654, 9.993], [3.704, 4.766, 6.183], [3.866, 1.414, 7.694], [3.632, 0.082, 11.084], [-0.076, 8.837, 12.719], [5.513, 8.206, 5.569], [8.059, 6.866, 12.211], [8.765, 9.824, 6.501], [5.03, 0.634, 8.51], [2.208, 0.648, 5.745], [10.078, 8.867, 11.142], [3.941, 9.512, 12.221], [5.626, 7.089, 9.224], [8.582, 2.793, 12.434], [8.534, 1.617, 10.002], [8.962, 6.721, 6.692], [1.937, 6.608, 12.482], [8.94, 5.704, 7.972], [10.147, 10.12, 5.657], [1.124, 6.304, 11.089], [7.987, 1.631, 8.488], [7.657, 6.452, 5.722], [0.04, 3.918, 9.129], [5.44, 9.821, 7.619], [5.764, 9.775, 6.012], [8.961, 4.293, 8.769], [8.351, 3.008, 17.16], [7.293, 8.153, 11.58], [1.036, 1.547, 8.806], [3.611, 1.467, 6.093], [2.461, 5.691, 5.58], [3.032, 5.536, 13.025], [8.666, 0.412, 7.691], [9.362, 1.662, 11.341], [1.766, 6.825, 7.827], [1.174, 10.496, 9.206], [6.324, 6.992, 7.766], [8.16, 4.44, 10.139], [3.31, 3.069, 11.418], [6.371, 1.542, 8.561], [6.106, 6.777, 6.16], [8.029, 1.532, 14.715], [8.414, 3.063, 7.839], [5.112, 5.533, 5.757], [2.458, 10.088, 10.081], [1.471, 6.856, 6.218], [6.251, 8.064, 10.335], [10.486, 10.188, 10.275], [4.819, 0.511, 5.417], [10.545, 5.189, 11.534], [8.879, 8.308, 7.097], [4.817, 3.539, 11.159], [3.632, 4.993, 7.804], [3.628, 3.132, 5.771], [0.356, 7.601, 10.491], [0.329, 2.26, 11.211], [7.754, 1.447, 13.128], [6.55, 8.71, 12.925], [1.202, 9.896, 6.163], [1.726, 8.403, 5.684], [5.478, 4.975, 11.457], [1.096, 9.805, 7.768], [4.09, 7.516, 8.847], [7.354, 10.024, 5.685], [6.699, 4.759, 12.483], [2.45, 3.282, 10.076], [0.958, 2.813, 9.786], [10.402, 6.494, 5.951], [4.615, 9.077, 22.577], [9.872, 9.072, 22.589], [5.761, 0.324, 23.011], [3.514, 9.092, 18.931], [9.937, 3.99, 19.204], [0.835, 2.072, 21.193], [10.396, 8.618, 18.189], [6.087, 5.576, 21.192], [5.758, 3.826, 23.006], [9.677, 5.988, 17.201], [4.611, 5.573, 22.577], [8.617, 2.072, 21.006], [3.063, 7.078, 15.926], [1.952, 0.324, 21.475], [6.168, 1.424, 13.014], [3.175, 5.464, 18.674], [7.024, 5.591, 17.539], [6.338, 7.378, 16.823], [0.838, 9.073, 21.194], [8.613, 5.575, 21.006], [2.475, 7.319, 19.411], [2.203, 3.747, 19.371], [1.993, 5.866, 17.208], [1.947, 7.322, 21.471], [9.564, 6.587, 15.363], [3.238, 2.108, 18.758], [2.499, 8.913, 17.251], [3.321, 0.328, 22.95], [8.815, 3.276, 15.242], [0.514, 7.318, 23.004], [0.956, -0.25, 17.603], [5.757, 7.324, 23.008], [3.015, 8.69, 14.571], [4.533, 0.486, 18.819], [8.576, 0.324, 22.968], [6.082, 0.03, 17.602], [4.612, 2.073, 22.579], [5.83, 1.878, 16.949], [3.36, 5.57, 20.988], [7.563, 9.141, 17.221], [1.949, 3.822, 21.472], [3.366, 9.084, 20.99], [4.471, 5.917, 12.36], [6.092, 9.077, 21.198], [8.97, 2.343, 18.968], [0.741, 7.653, 15.238], [3.318, 3.825, 22.946], [9.869, 2.069, 22.589], [0.832, 5.571, 21.189], [5.259, 8.706, 18.049], [8.572, 7.324, 22.963], [7.203, 3.824, 21.488], [0.514, 3.821, 23.007], [5.134, 7.582, 15.227], [3.365, 2.071, 20.988], [7.278, 3.734, 19.341], [3.318, 7.326, 22.94], [5.42, -0.043, 15.395], [8.687, 9.217, 18.871], [9.092, 5.011, 14.174], [9.867, 5.57, 22.588], [7.366, 0.401, 19.233], [8.571, 3.823, 22.962], [8.621, 9.081, 21.007], [5.483, 2.002, 14.869], [0.519, 0.321, 23.01], [7.845, 7.335, 19.314], [7.207, 0.325, 21.492], [4.479, 6.386, 17.381], [6.092, 2.074, 21.199], [7.202, 7.325, 21.489], [3.078, 5.651, 14.614], [8.813, 0.491, 12.356], [8.624, 5.475, 18.849], [0.206, 2.948, 15.278], [1.711, 0.631, 13.531], [7.78, 7.269, 15.372], [6.292, 3.76, 17.423], [6.506, 3.741, 15.369], [0.522, 0.009, 15.711], [1.165, 9.331, 14.13], [2.68, 3.996, 12.603], [9.866, 0.603, 18.568], [4.882, 9.162, 13.911], [3.623, 2.406, 14.896], [6.772, 6.629, 13.756], [2.104, 0.21, 19.344], [4.462, 3.74, 18.275], [2.134, 1.583, 17.158], [1.758, 1.779, 15.117], [8.633, 4.961, 11.988], [0.769, 7.035, 17.898], [8.497, 8.937, 10.874]]}, "run_times": ["melt and quench of 2 cells with the learned potential PET-MAD, 64 runs (165 atoms): 2,043 to 7,352 s each on 4 vCPUs (AMD EPYC, Intel Xeon).", "r²SCAN relaxation, 126 runs (165 atoms): 115 to 735 s each on 16 vCPUs (AMD EPYC, Intel Xeon).", "HSE06 single point, 3 runs (165 atoms): 440 to 572 s each on 16 vCPUs (AMD EPYC)."]}